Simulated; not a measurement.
{"formula": "Rb2HfO2(OH)2", "space_group": "C2/m", "property": "Bader charges", "method": {"name": "r²SCAN, with Bader's analysis of the density", "program": "our DFT code", "known_error": "In our tests on over 100 crystals, our DFT code's and VASP's mean charges of an element differed by 0.01 e in the median, and by about 0.3 e at most, in perchlorates, where our DFT code's match a calculation with all the electrons."}, "notes": ["Sites are numbered by element in the order of the structure's list, and are given only where an element's atoms differ by 0.05 e or more.", "A Bader charge is not an oxidation state: in a salt it's usually smaller, and in an alloy it also counts how the atoms share the space.", "Our own script averages the atoms' charges, and gives any maximum of the density on a bond between two like atoms of a non-metal or metalloid to those atoms.", "The values leave out spin–orbit coupling.", "The remaining notes are on the crystal's structure and ground state.", "The gap in r²SCAN is typically 20 to 30% too narrow, by our tests."], "values": {"mean_charges_e": {"Rb": 0.85, "Hf": 2.66, "O": -1.37, "H": 0.55}, "charges_of_unlike_sites_e": {"O1": -1.4, "O2": -1.33}, "mean_basin_volumes_Å3": {"Rb": 23.8, "Hf": 10.1, "O": 16.8, "H": 2.5}}, "structure": {"cell": {"a": 13.521, "b": 6.183, "c": 3.179, "beta": 101.84}, "sites": [["Rb", "4i", 0.363, 0, 0.9086], ["Hf", "2a", 0, 0, 0], ["O", "4h", 0, 0.2184, 0.5], ["O", "4i", 0.1637, 0, 0.1646], ["H", "4i", 0.1712, 0, 0.4736]], "relaxed_in": "r²SCAN", "starting_structure": "a calculated one from the Alexandria database"}, "ground_state": {"method": "r²SCAN", "program": "our DFT code", "energy_above_hull_meV_per_atom": 37, "magnetic_order": "none"}, "run_times": {"this_property": ["Our DFT code, r²SCAN single point with Bader charges (9 atoms, 288 k-points): 34 s on 4 vCPUs (Intel Xeon)."]}}